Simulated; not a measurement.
{"formula": "SrFeCr2O8", "space_group": "C2/m", "property": "magnetic ground state among collinear orders", "method": {"name": "r²SCAN+U (U = 2.5 eV on Fe and 1 eV on Cr)", "program": "dft", "known_error": "On oxides and halides with a U in our tests, it told rightly whether a magnet has a net moment or is an antiferromagnet in 158 of 184, missed measured ordered moments by 0.3 μB on average, and gave an order to 10 of 11 that really have none. Its competing phases and elements may have used one too. Put on one zero, their energies agreed within 0.13 meV per atom in nine of ten, but about one magnetic run in fifty ended in another state."}, "notes": ["The moments are spins alone, and a site's is that within a sphere whose radius is about 0.4 of its atom's shortest bond.", "In our tests on oxides, the gap in r²SCAN with a U missed measured ones by 0.5 eV on average, and was about as often too wide as too narrow.", "With a U, an order of the d orbitals can distort a crystal far more than it really does."], "caution": "Some of these results are doubtful; see the notes after them.", "values": {"magnetic_order": "ferromagnetic", "kind_of_order_is_decided_in_this_method": false, "net_moment_μB_per_formula_unit": 4.0, "magnetisation_T": 0.27, "site_moments_μB": {"Fe": 3.45, "Cr": 0.03}, "list_of_orders": [{"order": "spins opposed in none of the Fe–Fe pairs at 5.43 Å and all at 6.87 Å", "energy_meV_per_magnetic_atom": -0.1}, {"order": "parallel spins", "energy_meV_per_magnetic_atom": 0}, {"order": "spins opposed in 2/3 of the Fe–Fe pairs at 5.43 Å and all at 6.87 Å", "energy_meV_per_magnetic_atom": 1.1}, {"order": "spins opposed in 2/3 of the Fe–Fe pairs at 5.43 Å and none at 6.87 Å", "energy_meV_per_magnetic_atom": 1.1}]}, "structure": {"cell": {"a": 9.466, "b": 5.416, "c": 6.837, "beta": 91.35}, "sites": [["Sr", "2a", 0, 0, 0], ["Fe", "2c", 0, 0, 0.5], ["Cr", "4i", 0.3305, 0, 0.7696], ["O", "4i", 0.1614, 0, 0.699], ["O", "4i", 0.3387, 0, 0.0063], ["O", "8j", 0.0891, 0.2508, 0.3081]], "relaxed_in": "r²SCAN+U (U = 2.5 eV on Fe and 1 eV on Cr)", "starting_structure": "a calculated one from the Alexandria database"}, "ground_state": {"method": "r²SCAN+U", "program": "dft", "energy_above_hull_meV_per_atom": 74}, "notes_on_the_results": {"notes": ["By their coarse meshes of k-points, the list's energies can be several meV off.", "The crystal's relaxation began in space group P-3m1 with 12 atoms in the primitive cell, and didn't keep that symmetry.", "The magnetic order is undecided, since an order that lay near or below parallel spins in rougher runs has no final run on this structure. The values are for the lowest that has one.", "This is the lowest state found from seven collinear starts. The list's distances and energies, per Fe, are from rougher runs with fewer k-points, on the structure to which parallel spins first relaxed. With the two compared states relaxed and with the full k-points, the best other state lies 1.7 meV per Fe higher. The list leaves out the state without moments, which lies at +1829.", "Parallel spins gain 7.6 meV per Fe by a distortion that changes the crystal's symmetry, to which an opposed order led.", "Another order, which lay 0.1 meV per Fe below parallel spins in the rougher runs, has no final run on this state's structure. So their lead may be smaller.", "The electrons with a U may settle in several states, and this is the lowest that a search found in this cell. The orbitals with a U have less symmetry than the starting structure, and the atoms were free to follow. A run that starts from free atoms' orbitals, with high parallel spins, ends instead in another insulating state. That lies 4 meV per atom above the lowest state that a search of the orbitals finds, with both on a starting guess that a learned potential had relaxed and DFT hadn't."]}}